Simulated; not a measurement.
{"formula": "MgCdS2", "space_group": "Pna2_1", "property": "lattice thermal conductivity", "of": {"temperature_K": 300}, "method": {"name": "the phonons' Boltzmann equation with three-phonon, four-phonon and isotope scattering, and wave-like tunnelling between branches, on forces from r²SCAN", "program": "The DFT code, phono3py 4.13 and FourPhonon 1.3, with our own scripts for the force constants", "known_error": "In our test of r²SCAN near 300 K on 44 crystals that are bonded in three dimensions, it lay typically 13% above single crystals' measured values and 50% above polycrystals', and one in ten was off by a factor of 2."}, "notes": ["Mg and Cd are ordered here on sites with like surroundings, over which a real sample may mix them at random. The conductivity is the ordered model's. Scattering by disorder is left out, so the disordered alloy's may be several times lower, above all where it mixes unlike masses.", "The conductivity is a mean over directions, for the perfect lattice as it is at 0 K, whether or not that survives to this temperature.", "The force constants were fitted to the forces in 86 randomly displaced supercells, with Born charges found by perturbation theory with r²SCAN.", "The strongest bonds set the cubic forces' share, which says little of a loosely held atom.", "The carriers' medians are weighted by the heat that each mode carries, and that of the free path needn't be the product of the other two. These medians follow whichever modes still carry the heat, so more scattering can raise them.", "Branches are counted from the lowest at each wavevector.", "The phonons' mesh has 441 wavevectors, and a listed mode's share of the heat is that of all its equivalent wavevectors together. The modes nearest Γ also stand for the longer waves that the mesh misses, so their shares, and those of the lowest frequencies, depend on the mesh.", "Tunnelling between branches is in the conductivity, and is left out of the shares of the heat and of the medians.", "An element's sites are numbered in the order in which the structure lists them.", "Wavevectors q are in the reciprocal axes of the conventional cell.", "The remaining notes are on the crystal's structure and ground state.", "The gap in r²SCAN is typically 20 to 30% too narrow, by our tests."], "structure": {"cell": {"a": 7.085, "b": 8.175, "c": 6.623}, "sites": [["Mg", "4a", 0.0823, 0.1255, 0], ["Cd", "4a", 0.0853, 0.6244, 0.0002], ["S", "4a", 0.0766, 0.1184, 0.37], ["S", "4a", 0.0893, 0.6317, 0.3858]], "relaxed_in": "r²SCAN", "starting_structure": "a calculated one from the Alexandria database"}, "values": {"conductivity_W_per_m_K": 6.9, "conductivity_by_axis_W_per_m_K": {"a": 6.7, "b": 7.0, "c": 7.2}, "isotopically_pure_conductivity_W_per_m_K": 7.1, "conductivity_in_100_nm_grains_W_per_m_K": 2.7, "conductivity_by_axis_within_one_100_nm_grain_W_per_m_K": {"a": 2.6, "b": 2.8, "c": 2.9}, "frequency_below_which_heat_is_carried_in_100_nm_grains_cm-1": {"50%": 44, "90%": 153}, "percent_of_heat_by_the_lowest_three_branches_in_100_nm_grains": 60, "lattice_thermal_diffusivity_mm2_per_s": 4.4, "isochoric_heat_capacity_MJ_per_m3_K": 1.56, "heat_carriers": {"median_free_path_nm": 220, "median_speed_km_per_s": 2.2, "median_lifetime_ps": 88, "percent_of_heat_capacity_that_carries_half_the_heat": 0.42}, "frequency_below_which_heat_is_carried_cm-1": {"50%": 32, "90%": 79}, "percent_of_heat_by_frequency_cm-1": {"0 to 40": 69, "40 to 60": 17, "60 to 80": 4, "80 to 100": 2, "100 to 120": 1, "120 to 140": 1, "140 to 160": 2, "over 160": 3}, "percent_of_heat_by_branch": {"1": 28, "2": 29, "3": 26, "4": 1, "5": 1, "6": 1, "7 to 48": 13}, "modes_that_carry_the_most_heat": [{"branch": 3, "at": "q = (0, 0, 1/9)", "equivalent_wavevectors": 2, "frequency_cm-1": 31, "speed_km_per_s": 5.2, "lifetime_ps": 150, "percent_of_heat": 4.7}, {"branch": 3, "at": "q = (0, 1/7, 0)", "equivalent_wavevectors": 2, "frequency_cm-1": 29, "speed_km_per_s": 4.7, "lifetime_ps": 170, "percent_of_heat": 4.7}, {"branch": 3, "at": "q = (1/7, 0, 0)", "equivalent_wavevectors": 2, "frequency_cm-1": 33, "speed_km_per_s": 4.6, "lifetime_ps": 130, "percent_of_heat": 4.2}, {"branch": 3, "at": "q = (0, 1/7, 1/9)", "equivalent_wavevectors": 4, "frequency_cm-1": 38, "speed_km_per_s": 4.5, "lifetime_ps": 87, "percent_of_heat": 3.7}, {"branch": 3, "at": "q = (1/7, 0, 1/9)", "equivalent_wavevectors": 4, "frequency_cm-1": 41, "speed_km_per_s": 4.3, "lifetime_ps": 68, "percent_of_heat": 3.0}, {"branch": 2, "at": "q = (1/7, 0, 1/9)", "equivalent_wavevectors": 4, "frequency_cm-1": 21, "speed_km_per_s": 2.8, "lifetime_ps": 150, "percent_of_heat": 2.9}, {"branch": 2, "at": "q = (1/7, 1/7, 1/9)", "equivalent_wavevectors": 8, "frequency_cm-1": 24, "speed_km_per_s": 2.4, "lifetime_ps": 120, "percent_of_heat": 2.8}, {"branch": 1, "at": "q = (1/7, 1/7, 1/9)", "equivalent_wavevectors": 8, "frequency_cm-1": 23, "speed_km_per_s": 2.2, "lifetime_ps": 130, "percent_of_heat": 2.5}], "heat_capacity_weighted_anharmonic_linewidth_percent_of_frequency": 1.4, "cubic_forces_at_classical_thermal_displacements_percent_of_harmonic": 23, "four_phonon_percent_of_heat_carrying_phonons_scattering": 12, "tunnelling_percent_of_conductivity": 2}, "ground_state": {"method": "r²SCAN", "program": "dft", "energy_above_hull_meV_per_atom": 11, "magnetic_order": "none"}, "notes_on_the_results": {"notes": ["The conductivity would be 14% higher without four-phonon scattering, and unchanged in the relaxation-time approximation.", "Our own correction for the longest sound waves, which phono3py's mesh samples poorly, gives 18% of the conductivity.", "The grains' walls are taken to scatter every phonon. The conductivity in grains includes 0.12 W/(m K) of tunnelling, which was calculated again with the walls' scattering added to the modes' widths. The values by axis within one grain include tunnelling.", "By the fitted force constants, the lowest optical mode at Γ is 51 cm⁻¹, moving the atoms mostly along a, with 80% of its kinetic energy on Cd and 17% on S (14% on S1); and the lowest mode of the waves that double the cell, at q = (1/2, 0, 0), is 40 cm⁻¹, moving the atoms mostly along b, with 70% of its kinetic energy on Cd and 24% on S (13% on S2 and 10% on S1). A mode can be low because its atoms are heavy, so these shares needn't show which atom is held most loosely.", "A separate calculation of its harmonic spectrum, by frozen waves, found no imaginary mode at its own wavevectors."]}, "run_times": {"this_property": ["Drawing of randomly displaced supercells: 2 s on 4 vCPUs (Intel Xeon).", "r²SCAN single point, 90 runs: from 9 s (48 atoms, 6 k-points) to 40 s (80 atoms, 12 k-points) on 16 vCPUs (AMD EPYC), summing to 27 min.", "r²SCAN DFPT permittivity and Born charges with their ground state (16 atoms, 48 k-points, further k-points of its own for the field's response): 39 s on 16 vCPUs (AMD EPYC).", "phono3py and FourPhonon, phonon Boltzmann transport with three-phonon scattering and randomly sampled four-phonon processes, after a fit of force constants to given forces (16 atoms, 441 three-phonon q-points): 4.3 min on 16 vCPUs (AMD EPYC).", "Together these used 8.4 vCPU-hours."]}}